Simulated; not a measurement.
{"material": "amorphous HfSiO₄", "defect": "interstitial Na", "method": "These results are calculated by density functional theory, in the hybrid HSE06 unless a key names another functional. The film is modelled by 6 periodic cells, with no surface, which were chosen from 8 for a low energy, a wide gap and few dangling bonds. First the learned potential PET-MAD-S 1.6 quenched them from the melt at about 70 K/ps, with springs to keep hot anions from pairing. r²SCAN then aged each by keeping whichever of over 100 local disturbances lowered it, and r²SCAN+rVV10 relaxed it to zero stress. Plain r²SCAN then relaxed its atoms once more. Each site is a random hollow of a cell. The film only relaxes about the defect, and isn't melted or annealed with it, so an impurity that was there during growth may be bonded otherwise. The search can move the defect by a bond or more, and to another place at each charge. Our plane-wave PAW DFT code relaxed each charge at fixed volume and spin, first in r²SCAN (500 eV) from distorted starts and from the neighbouring charges' structures, and then in HSE06 (450 eV) from the best of those, at Γ. Spin–orbit coupling and zero-point motion are left out. Charged cells have Kumagai and Oba's correction, and vertical levels that of Gake et al., both in our own code, with the film's dielectric constants from perturbation theory in r²SCAN, at Γ in one to three of its cells.", "known_error": "In our tests, mostly on vacancies, H and main-group guests in oxides and nitrides, a site's thermodynamic level in HSE06 moved by 0.05 eV in VASP at the same structures (root mean square), by 0.2 in a cell four times as large, and by 0.2 with 60% more starts, which moved a mean of six sites by 0.1. Most hardly moved, and a few by 1 eV or more. Those starts moved HSE06's vertical levels by 0.4 eV, and formation energies in both HSE06 and r²SCAN by 0.2, apart from two sites in Si₃N₄. Where we compared them, HSE06's gaps of such cells lay from about 1.5 eV under measured ones (SiO₂ and AlN) to about 1 over (Nb₂O₅), so whether a level near an edge is in a real film's gap isn't settled.", "check_against_measurements": "In HSE06, eleven vertical levels in amorphous oxides were 0.9 eV from measured absorption, photoemission and detrapping energies (root mean square), which misses our bar of 0.6, though an absorption also has the attraction that these leave out. The error in a change was 1.2 eV, against 2.1 for predicting none. HSE06's thermodynamic levels in two silicate glasses failed against redox potentials in melts: under 80% of pairs were in order, and changes were worse than predicting none. A melt compensates each charge and these cells don't, and the errors follow the defect's charge, by about 1 eV for each unit.", "definitions": "A level is the Fermi level at which two relaxed charges are equal in energy, whatever barrier lies between them. A vertical level keeps the atoms of its first charge, and has no attraction between electron and hole. Each method's edges are its own highest filled and lowest empty levels of the same cell with nothing added. They can be tail states, and they and the film's own traps can lie on the miscoordinated atoms that a fast quench leaves. U is the level at which a charge gains an electron less that at which it loses one. It is given only at sites where every carrier is on or beside the defect, and the spin on the Na changes in both steps with no bond between anions made or broken, so its mean needn't be the difference of the mean levels. A carrier counts as spread if under about half of it lies in a sphere of 15 atoms' volume. So small a cell can't hold a shallow, hydrogen-like state. A state with no unpaired electron is spin-restricted. Each method has its own state of each charge, which is the lowest that it found, except that one with a spread carrier has to be 0.7 eV lower to count, and one with a carrier trapped elsewhere 0.5 eV. Charges that weren't tried can be lower, as the film itself can trap further carriers. A bond is any contact within 0.45 Å of the covalent radii's sum that no third atom bridges at over 80°. Formation energies have the Fermi level at the method's own valence edge, and exchange atoms with bcc Na. They leave out what the glass itself gained, where undoing the defect shows a gain. If the Na held all the change, its formal valence would be the charge. An atom's spin or share is that in its Voronoi cell.", "charges_tried": ["+1", "0"], "site": "1 of 6", "place_angstrom": [5.17, 5.9, 2.06], "the_host_cells_atoms_by_number_of_bonds_in_r2scan": {"Hf": {"5": 2, "6": 12, "7": 2, "8": 2}, "O": {"2": 36, "3": 31, "4": 5}, "Si": {"4": 17, "5": 1}}, "structure_before_relaxing_made_from_the_r2scan_host": {"lattice_angstrom": [[11.572, 0.355, 0.356], [0.357, 11.033, -0.283], [0.352, -0.285, 11.253]], "positions_angstrom": {"Hf1": [3.25, 3.2, 6.67], "Hf2": [8.77, 5.44, 6.01], "Hf3": [0.59, 6.2, 6.61], "Hf4": [2.67, 8.62, 6.15], "Hf5": [2.84, 6.57, 9.41], "Hf6": [0.67, 9.71, -0.12], "Hf7": [3.5, 2.41, 3.36], "Hf8": [0.32, 1.63, 1.77], "Hf9": [6.57, 3.13, 6.55], "Hf10": [3.47, 0.75, 0.31], "Hf11": [0.49, 3.52, 4.79], "Hf12": [5.27, 6.72, 6.67], "Hf13": [10.59, 7.65, 10.1], "Hf14": [1.68, 0.74, 9.2], "Hf15": [11.48, 4.37, 10.07], "Hf16": [1.31, 0.48, 5.88], "Hf17": [6.05, 4.79, 9.26], "Hf18": [9.54, 1.51, 6.75], "O19": [0.95, 11.45, 3.17], "O20": [2.25, 2.2, 5.0], "O21": [1.36, 9.3, 1.7], "O22": [9.23, 7.22, 6.86], "O23": [10.44, 0.63, 1.52], "O24": [2.72, 4.37, 1.02], "O25": [3.57, 7.61, -0.39], "O26": [12.03, 2.6, 9.55], "O27": [6.79, 7.86, 6.3], "O28": [2.51, 6.87, 7.48], "O29": [1.27, 7.74, 10.05], "O30": [8.77, 8.81, 4.76], "O31": [7.35, 1.3, 6.93], "O32": [4.82, 6.25, 8.56], "O33": [0.79, 5.78, 1.98], "O34": [4.19, 7.6, 5.08], "O35": [7.98, 6.93, 1.69], "O36": [8.7, 7.55, 10.51], "O37": [-0.24, 2.93, 3.08], "O38": [8.14, 6.01, 4.29], "O39": [10.87, 5.4, 5.78], "O40": [4.35, 8.7, 7.47], "O41": [11.38, 2.32, 6.17], "O42": [5.96, 10.83, 7.88], "O43": [2.33, 1.64, 7.45], "O44": [4.88, 3.63, 7.69], "O45": [1.59, -0.82, 7.57], "O46": [10.54, 9.04, 8.75], "O47": [7.94, 2.31, 10.97], "O48": [0.63, 8.27, 6.69], "O49": [7.37, 4.51, 2.29], "O50": [1.61, 0.21, 11.35], "O51": [9.88, 5.38, 2.55], "O52": [4.13, 5.16, 5.46], "O53": [1.75, 9.58, 4.54], "O54": [8.53, -0.8, 2.84], "O55": [9.13, 0.39, 5.13], "O56": [3.86, 10.68, 9.33], "O57": [8.26, 9.83, 7.06], "O58": [7.31, 3.33, 8.68], "O59": [2.26, 4.65, 9.83], "O60": [8.8, 3.46, 6.42], "O61": [4.78, 4.02, 10.45], "O62": [3.35, 6.24, 2.9], "O63": [3.01, 2.12, 10.37], "O64": [1.59, 4.37, 6.51], "O65": [11.44, 6.11, 8.83], "O66": [4.05, 9.95, 0.64], "O67": [9.31, 1.62, 8.73], "O68": [11.15, 5.99, 11.46], "O69": [11.04, 9.53, 3.81], "O70": [12.18, 10.65, 9.55], "O71": [4.76, 1.98, 5.74], "O72": [7.08, 1.96, 2.25], "O73": [11.33, 11.1, 6.94], "O74": [7.05, 5.64, 10.69], "O75": [2.15, 4.15, 3.54], "O76": [9.59, 4.01, 9.84], "O77": [5.38, 1.24, 0.36], "O78": [3.33, -0.32, 5.83], "O79": [6.33, 10.63, 5.29], "O80": [10.3, 9.41, 0.4], "O81": [6.86, 3.3, 4.59], "O82": [6.02, 8.14, 0.68], "O83": [4.99, 3.48, 2.77], "O84": [5.7, 8.91, 9.7], "O85": [4.37, 0.65, 3.6], "O86": [2.46, 1.77, 1.84], "O87": [7.9, 0.17, 0.53], "O88": [1.85, 6.72, 5.0], "O89": [11.48, 3.96, 0.87], "O90": [6.81, 5.27, 6.91], "Si91": [6.59, 3.31, 3.01], "Si92": [7.07, 10.86, 6.71], "Si93": [3.26, 3.67, 10.72], "Si94": [2.26, 5.2, 2.3], "Si95": [9.12, -0.37, 1.41], "Si96": [0.91, 9.81, 3.16], "Si97": [11.12, 5.43, 1.56], "Si98": [4.96, 9.76, 8.54], "Si99": [8.31, 8.41, 6.26], "Si100": [9.52, 10.05, 4.04], "Si101": [4.74, 8.7, -0.11], "Si102": [7.26, 7.19, 0.26], "Si103": [11.75, 9.94, 8.05], "Si104": [6.94, 1.49, 0.7], "Si105": [8.58, 2.77, 9.56], "Si106": [3.35, 6.29, 4.53], "Si107": [4.61, 0.39, 5.17], "Si108": [8.31, 5.74, 2.7], "Na109": [5.17, 5.9, 2.06]}}, "gap_in_hse06_ev": 5.88, "gap_in_r2scan_ev": 4.72, "levels": [{"charges": "+1/0", "above_valence_edge_in_hse06_ev": 4.89, "below_conduction_edge_in_hse06_ev": 0.99, "above_valence_edge_in_r2scan_ev": 4.02, "notes_on_hse06": ["Here a carrier lies mainly on the film's atoms beyond the defect's first neighbours at charge 0, in a trap that the film has anyway or that the defect made."]}], "states_in_hse06": [{"charge": "+1", "unpaired_electrons": 0, "lowest_of_the_charges_tried_at_fermi_levels": "below 4.89 eV", "formation_energy_in_r2scan_ev": -4.97, "correction_included_in_hse06_ev": 0.32, "bonds_of_the_added_Na": "O at 2.41, O at 2.43, O at 2.44, O at 2.45, O at 2.47, O at 2.58 Å", "unpaired_electrons_tried_in_either_method": [0], "starts": {"HSE06": 1, "r²SCAN": 7}, "largest_force_ev_per_angstrom": 0.023, "relaxed_positions_of_atoms_that_moved_over_0.15_angstrom": {"O49": [7.16, 4.67, 2.31], "O51": [9.77, 5.23, 2.45], "Na109": [5.08, 5.47, 1.3]}}, {"charge": "0", "unpaired_electrons": 1, "carriers": "some trapped elsewhere in the film", "lowest_of_the_charges_tried_at_fermi_levels": "above 4.89 eV", "formation_energy_in_r2scan_ev": -0.94, "bonds_of_the_added_Na": "O at 2.39, O at 2.42, O at 2.43, O at 2.50, O at 2.51, O at 2.52 Å", "atoms_with_most_spin": [{"atom": "Hf1", "spin": 0.41, "from_the_added_atom_angstrom": 6.0, "bonds": "O at 2.02, O at 2.04, O at 2.08, O at 2.19, O at 2.25, O at 2.48 Å"}, {"atom": "Hf7", "spin": 0.24, "from_the_added_atom_angstrom": 4.1, "bonds": "O at 1.98, O at 2.00, O at 2.05, O at 2.07, O at 2.27, O at 2.48 Å"}], "unpaired_electrons_tried_in_either_method": [1], "starts": {"HSE06": 2, "r²SCAN": 15}, "largest_force_ev_per_angstrom": 0.007, "relaxed_positions_of_atoms_that_moved_over_0.15_angstrom": {"Hf7": [3.59, 2.4, 3.57], "O20": [2.1, 2.1, 4.97], "O49": [7.24, 4.61, 2.28], "Na109": [5.1, 5.4, 1.27]}}]}